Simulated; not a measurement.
{"formula": "SrCoZnGe2", "space_group": "I-4m2", "property": "magnetic ground state among collinear orders", "method": {"name": "r²SCAN", "program": "dft", "known_error": "On metals of V to Ni other than oxides and halides in our tests, it told rightly whether a magnet has a net moment or is an antiferromagnet in 82 of 96, made strong magnets' net moments 14% too large on average, and gave moments to 13 of 22 that have no magnetic order. Its competing phases and elements may have used any of our builds. Put on one zero, their energies agreed within 0.13 meV per atom in nine of ten, but about one magnetic run in fifty ended in another state."}, "notes": ["The moments are spins alone, and a site's is that within a sphere whose radius is about 0.4 of its atom's shortest bond.", "r²SCAN puts the magnetic metals Cr, Fe and Co too low in energy beside many of their compounds, so one that has been made can seem unstable, most of all where that element is among its competing phases.", "Plain r²SCAN's moments in the antiferromagnetic metals that we tested were about right where the measured ones are large, but 1 to 2 μB too high where those are about 2 μB or less. Plain r²SCAN also gives moments, small or large, to many metals that have no magnetic order."], "caution": "Some of these results are doubtful; see the notes after them.", "structure": {"cell": {"a": 4.194, "c": 10.769}, "sites": [["Sr", "2a", 0, 0, 0], ["Co", "2c", 0, 0.5, 0.25], ["Zn", "2d", 0, 0.5, 0.75], ["Ge", "4e", 0, 0, 0.3761]], "relaxed_in": "r²SCAN", "starting_structure": "a calculated one from the Open Quantum Materials Database"}, "values": {"magnetic_order": "antiferromagnetic", "kind_of_order_is_decided_in_this_method": true, "net_moment_μB_per_formula_unit": 0.0, "site_moments_μB": {"Co": [1.73, -1.73]}, "list_of_orders": [{"order": "the ground state's order (spins opposed in all of the Co–Co pairs at 4.18 Å and half at 6.14 Å)", "energy_meV_per_magnetic_atom": -68}, {"order": "spins opposed in half of the Co–Co pairs at 4.18 Å and half at 6.14 Å", "energy_meV_per_magnetic_atom": -2.7}, {"order": "parallel spins", "energy_meV_per_magnetic_atom": 0}, {"order": "spins opposed in none of the Co–Co pairs at 4.18 Å and all at 6.14 Å", "energy_meV_per_magnetic_atom": 14.1}]}, "ground_state": {"method": "r²SCAN", "program": "dft", "energy_above_hull_meV_per_atom": 66}, "notes_on_the_results": {"notes": ["By their coarse meshes of k-points, the list's energies can be several meV off.", "Spins are opposed in all of the Co–Co pairs at 4.19 Å and in none at 5.93 Å. The spins form alternating (110) layers, 3.0 Å apart.", "This is the lowest state found from five collinear starts. The list's distances and energies, per Co, are from rougher runs with fewer k-points, on the structure relaxed from parallel spins. With the two compared states relaxed and with the full k-points, this state lies 78 meV per Co below parallel spins. The list leaves out the state without moments, which lies at +357.", "In its magnetic order, a distortion strains the crystal by up to 0.2%, which is averaged out in the structure that is given."]}}